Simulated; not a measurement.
{"formula": "TiRhCuIn", "space_group": "F-43m", "property": "optical response and colour of a metal", "method": {"name": "r²SCAN", "program": "dft", "known_error": "In our tests on 21 metals, its reflectance near 633 nm missed the measured one by 4 percentage points in the median, but by 19 to 28 in copper, TiN and AuAl₂, and in an earlier test by 38 in VN."}, "notes": ["The spectrum is that of independent particles, without local fields or spin–orbit coupling. The free electrons' damping isn't calculated, but taken as 0.1 eV. The transitions between bands are smeared by 0.1 eV, and their lifetimes, which would smooth peaks and dips, are left out.", "A reflectance is a flat surface's at normal incidence, and the colour is that of its mirror reflection in daylight. They and ε are means over polarisations. The film is free-standing and has that mean ε, and the sunlight is AM1.5G. The sphere is far smaller than the wavelength, and a value for a range is a mean over photon energy. The dip is the lowest clear local minimum from 390 to 750 nm, and its place is only rough.", "r²SCAN puts the filled d bands of Cu too high, so any transitions from them begin too low, in a true metal by some tenths of an eV.", "The lowest plasmon is taken as the first energy at which ε₁ rises through zero with an ε₂ under 2, or under 5 if that zero is sharp. The strongest peak of energy loss can lie far higher. Over 8 eV ε₁ often grazes zero, so the plasmon can be many eV wide, and another zero could have counted. Its energy hasn't been tested against measurement."], "values": {"unscreened_plasma_energy_of_free_electrons_eV": 3.7, "lowest_plasmon_eV": 13.51, "interband_onset_eV": null, "reflectance_percent": {"450 nm": 45, "550 nm": 49, "633 nm": 50, "650 nm": 52}, "permittivity_at_633_nm": {"ε1": 3.7, "ε2": 19}, "dip_in_reflectance": {"wavelength_nm": 460, "reflectance_percent": 45}, "interband_ε2": {"0.5 eV": 21, "0.75 eV": 4.9, "1 eV": 20, "1.25 eV": 31, "1.5 eV": 27, "2 eV": 20, "3 eV": 19, "5 eV": 6.8}, "colour_CIELAB": {"L*": 76, "a*": 2, "b*": 2, "C*": 3}, "sunlight_absorbed_by_an_opaque_piece_percent": 47, "daylight_through_a_10_nm_film_percent": 24, "absorption_of_a_small_sphere_in_water_um2_per_um3": {"400 to 700 nm": 12, "700 to 1350 nm": 3.9}, "mean_interband_ε2_from_800_to_2500_nm": 21}, "structure": {"cell": {"a": 6.26}, "sites": [["Ti", "4a", 0, 0, 0], ["Rh", "4c", 0.25, 0.25, 0.25], ["Cu", "4d", 0.75, 0.75, 0.75], ["In", "4b", 0.5, 0.5, 0.5]], "relaxed_in": "r²SCAN", "starting_structure": "a calculated one from the Open Quantum Materials Database"}, "ground_state": {"method": "r²SCAN", "program": "dft", "energy_above_hull_meV_per_atom": 53, "magnetic_order": "none"}, "notes_on_the_results": {"notes": ["The mean ε₁ first rises through zero at 0.74 eV, but with an ε₂ of 8.4 that is too damped to count as a plasmon. The lowest zero that is sharp, or has little loss, is the plasmon at 13.51 eV.", "Up to 8 eV, the mean ε₂ of the transitions between bands has a local peak of 43 at 1.2 eV. It is already over 1 at 0.3 eV, the lowest energy that is looked at, so no onset is given. A clear window, in which it stays under 1 just above the plasmon, is looked for only where the plasmon lies under 5 eV.", "Between 0.5 and 5 eV, a small sphere of it in water absorbs with its most prominent peak at 0.72 eV, where its cross-section for each volume is 8.6 μm² per μm³ and ε is −2.7 + 8.9i. By 5 eV that cross-section has risen further, to 78. The sphere's plasmon needs ε₁ near −3.5 and a small ε₂."]}, "run_times": {"this_property": ["r²SCAN single point with independent-particle optics (4 atoms, 1,024 k-points, 61 bands, k·p interpolation between the k-points): 27 s on 4 vCPUs (AMD EPYC)."]}}